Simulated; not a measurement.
{"formula": "In2AlCrS6", "space_group": "C2/c", "property": "altermagnetism and spin splitting", "method": {"name": "r²SCAN", "program": "dft", "known_error": "Its classing of a given order agreed with a second analysis for all 137 antiferromagnets in our tests, so it is as sure as the calculated order and structure."}, "notes": ["The remaining notes are on the crystal's structure and ground state.", "r²SCAN can choose the wrong magnetic order, or give one to a crystal that really has none."], "caution": "The crystal's structure or ground state is in some doubt; see the notes after the results.", "structure": {"cell": {"a": 12.05, "b": 11.002, "c": 6.384, "beta": 99.16}, "sites": [["In", "8f", 0.1826, 0.0991, 0.2923], ["Al", "4e", 0, 0.7507, 0.25], ["Cr", "4e", 0, 0.416, 0.25], ["S", "8f", 0.1041, 0.4158, 0.6128], ["S", "8f", 0.1145, 0.2775, 0.0875], ["S", "8f", 0.1266, 0.1018, 0.6431]], "relaxed_in": "r²SCAN", "starting_structure": "a calculated one from the Alexandria database"}, "values": {"is_altermagnet": false, "largest_spin_moment_within_a_sphere_μB": 2.76}, "ground_state": {"method": "r²SCAN", "program": "dft", "energy_above_hull_meV_per_atom": 62, "magnetic_order": "antiferromagnetic"}, "notes_on_the_results": {"notes": ["In the calculated order, spins are parallel out to 6.38 Å, and opposed in all of the Cr–Cr pairs at 7.33 Å and in all at 8.12 Å. The real crystal's pattern can be another.", "It isn't an altermagnet, since a translation takes one spin's atoms to the other's, which makes the two spins' bands the same at every k-point. None of the orders that were searched is one.", "The remaining notes are on the crystal's structure and ground state.", "Without a U, the gap in r²SCAN of a compound with moments on an open d shell can be several times too narrow."]}}